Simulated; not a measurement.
{"formula": "BaZrS3", "space_group": "Pnma", "property": "an insulator's quasiparticle gap, as photoemission measures it", "method": {"name": "G₀W₀, starting from the crystal as relaxed in r²SCAN+rVV10", "program": "dft", "settings": {"start": "r²SCAN"}, "as_run": ["G₀W₀ from r²SCAN, by the DFT code, on the structure that r²SCAN+rVV10 relaxed in the DFT code, with the screening's full dependence on frequency and without spin–orbit coupling or phonons."], "by_quantity": ["band gap, least direct gap: G₀W₀ from r²SCAN"], "in_general": "One step of many-body perturbation theory corrects a starting functional's band edges for screened exchange and correlation. Excitons, phonons and spin–orbit coupling, which usually lower absorption edges, are left out. Started from r²SCAN it averaged 0.1 eV above 24 simple solids' measured gaps, and started from HSE06 0.3, scattering by 0.2. From r²SCAN, shallow filled d levels left gaps too narrow, by 1.4 eV in CuCl and 0.5 in ZnO, probably partly because our basis is incomplete. The DFT code calculates the quasiparticle levels. Our own scripts extrapolate them in plane waves and k-points, interpolate the corrections onto the crystal's denser bands, and for heavy atoms may estimate spin–orbit coupling from its effect in r²SCAN."}, "notes": ["G₀W₀ from r²SCAN, by the DFT code, on the structure that r²SCAN+rVV10 relaxed in the DFT code, with the screening's full dependence on frequency and without spin–orbit coupling or phonons."], "caution": "Some of these results are doubtful; see the notes after them.", "values": {"band_gap_by_G₀W₀_from_r²SCAN_in_eV": 2.07, "least_direct_gap_by_G₀W₀_from_r²SCAN_in_eV": 2.07, "excess_of_the_least_direct_gap_over_the_band_gap_by_G₀W₀_from_r²SCAN_in_eV": 0}, "structure": {"cell": {"a": 7.098, "b": 9.993, "c": 7.011}, "sites": [["Ba", "4c", 0.0467, 0.25, 0.4902], ["Zr", "4a", 0, 0, 0], ["S", "4c", 0.4951, 0.25, 0.5633], ["S", "8d", 0.2105, 0.533, 0.7105]], "relaxed_in": "r²SCAN+rVV10", "starting_structure": "a calculated one from the Materials Project"}, "notes_on_the_results": {"notes": ["Band gap by G₀W₀: 2.07 eV, direct, at Γ. Other k-points, in another valley or along a flat band, lie so near an edge in energy that whether the gap is direct is too close to tell. Taken at face value, the valence band is 0.02 eV lower at the zone-boundary point k = (0.5, 0, 0.5) than at Γ. Here k is in the reciprocal axes of the conventional cell.", "In r²SCAN without rVV10, G₀W₀'s two edge states lie 1.34 eV apart. With bare exact exchange in place of r²SCAN's exchange and correlation they would lie 8.2 eV apart, so screening takes back 6.1 eV. The quasiparticles' weights Z are 0.75 at the top and 0.76 at the bottom.", "Convergence: 32 k-points, with the screening and the empty bands cut off at 100 eV, give an unconverged 1.96 eV. Extrapolating the mesh, from 16 and 32 points, changes that by +0.02 eV. Extrapolating the basis, by runs with harder PAW files and cutoffs of up to 260 eV on a coarser mesh, and by a remainder that is fitted to higher cutoffs in small cells, changes it by +0.09 eV. The numerical error is about ±0.06 eV, mostly from the basis.", "Spin–orbit coupling narrows r²SCAN's gap by 0.04 eV."], "on_the_method": {"caveats": ["The numerical error is about ±0.06 eV, mostly from the basis."], "uncertainty_of_the_calculation": {"band gap": "0.06 eV"}}}, "run_times": {"this_calculation": ["G₀W₀@r²SCAN quasiparticle energies with their ground state, 3 runs (20 atoms): from 42 s (2 k-points, 1,209 bands, 100 eV screening cutoff) to 96 s (4 k-points, 1,209 bands, 100 eV screening cutoff) on 4 vCPUs (Intel Xeon), summing to 3.4 min.", "G₀W₀@r²SCAN quasiparticle energies with their ground state, 2 runs (20 atoms): 35 s (2 k-points, 2,473 bands, 165 eV screening cutoff) and 71 s (16 k-points, 1,209 bands, 100 eV screening cutoff) on 16 vCPUs (AMD EPYC).", "G₀W₀@r²SCAN quasiparticle energies with their ground state, 2 runs (20 atoms): 57 s (32 k-points, 1,209 bands, 100 eV screening cutoff) and 90 s (2 k-points, 4,814 bands, 260 eV screening cutoff) on 60 vCPUs (AMD EPYC).", "r²SCAN+rVV10 single point with band energies, 2 runs (20 atoms, 24 k-points): 16 s (bands at 1 k-point) and 18 s (bands at 6 k-points) on 4 vCPUs (Intel Xeon).", "r²SCAN single point, 2 runs (20 atoms): 14 s (24 k-points) and 29 s (90 k-points) on 4 vCPUs (Intel Xeon 6975P-C).", "r²SCAN single point with band energies, 3 runs (20 atoms, 24 k-points): from 25 s (bands at 10 k-points) to 36 s (bands at 57 k-points) on 4 vCPUs, summing to 96 s.", "r²SCAN+SOC single point with band energies (20 atoms, 24 k-points, with a search for the band edges over many further k-points): 18 s on 16 vCPUs (AMD EPYC).", "Together these used 3.4 vCPU-hours."]}}